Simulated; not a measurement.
{"formula": "Cr2Rh3", "space_group": "I4/mmm", "property": "plasma frequency and Fermi velocity", "method": {"name": "r²SCAN", "program": "The DFT code and BoltzTraP2 26.3.1", "known_error": "In our tests on 28 metals, its plasma frequencies missed the measured ones by 13% in the median and were mostly too high, most of all in the magnets Fe and FeSn, at 1.7 and 2.6 times the measured."}, "notes": ["BoltzTraP2 interpolated the bands from 1728 irreducible k-points. The sums over the Fermi surface are at 300 K, without spin–orbit coupling. The plasma frequency is Drude's, unscreened. All electrons are taken to have one mean free path λ, which isn't calculated. Correlations that make electrons heavier are left out.", "These are the figures of the magnetic order that is given, and can change much with that order.", "The remaining notes are on the crystal's structure and ground state.", "r²SCAN puts the magnetic metals Cr, Fe and Co too low in energy beside many of their compounds, so one that has been made can seem unstable, most of all where that element is among its competing phases.", "r²SCAN can give a metal moments that are too large, or that the real one lacks, and can choose the wrong order.", "r²SCAN's large moments on Cr made several metals' volumes over 5% too large in our tests."], "values": {"plasma_frequency_eV": 4.15, "rms_fermi_velocity_1e5_m_per_s": 3.0, "resistivity_times_mean_free_path_1e-16_ohm_m2": 9.49, "lowest_plasma_frequency_eV": 3.05, "highest_plasma_frequency_eV": 4.6, "resistivity_times_mean_free_path_along_best_axis_1e-16_ohm_m2": 7.96, "resistivity_times_mean_free_path_along_worst_axis_1e-16_ohm_m2": 15.4}, "structure": {"cell": {"a": 2.695, "c": 18.638}, "sites": [["Cr", "4e", 0, 0, 0.4008], ["Rh", "2a", 0, 0, 0], ["Rh", "4e", 0, 0, 0.1976]], "relaxed_in": "r²SCAN", "starting_structure": "a calculated one from the Alexandria database"}, "ground_state": {"method": "r²SCAN", "program": "dft", "energy_above_hull_meV_per_atom": 30, "magnetic_order": "antiferromagnetic"}, "notes_on_the_results": {"notes": ["The plasma frequency is 4.60 eV in the ab plane and 3.05 along c, with a root mean square of 4.15. On their own k-mesh, these sums have 0.99 states per eV and atom at the Fermi level.", "The resistivity times λ is 7.96 × 10⁻¹⁶ Ω m² in the ab plane and 15.4 along c, with a harmonic mean of 9.49."]}, "run_times": {"this_property": ["r²SCAN single point with band energies, 11 runs (10 atoms, 640 k-points, spin-polarised): from 17 s (bands at 108 k-points) to 37 s (bands at 320 k-points) on 16 vCPUs (AMD EPYC), summing to 4.7 min.", "BoltzTraP2, band interpolation and Boltzmann transport, 4 runs (10 atoms, 30 bands): from 7 s (108 irreducible k-points) to 34 s (1,728 irreducible k-points) on 4 vCPUs (AMD EPYC), summing to 62 s.", "Together these used 80 vCPU-minutes."]}}